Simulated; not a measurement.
{"formula": "Ca3Si2O6(OH)2·2H2O", "space_group": "Cc", "property": "band gap", "method": {"name": "HSE06, without phonons or spin–orbit coupling, but for the values that name the coupling", "program": "dft"}, "notes": ["Coordinates of k are in the reciprocal axes of the conventional cell."], "values": {"band_gap_eV": 6.56, "gap_type": "indirect", "valence_top_at": "zone-boundary point k = (1, 0, 0)", "conduction_bottom_at": "Γ", "least_direct_gap_eV": 6.63, "least_direct_gap_at": "Γ", "band_gap_with_spin_orbit_eV": 6.56}, "structure": {"cell": {"a": 16.212, "b": 5.627, "c": 11.612, "beta": 126.37}, "sites": [["Ca", "4a", 0, 0.2004, 0], ["Ca", "4a", 0.1187, 0.2195, 0.8212], ["Ca", "4a", 0.1836, 0.2878, 0.5786], ["H", "4a", 0.2979, 0.3002, 0.1577], ["H", "4a", 0.3233, 0.1554, 0.5223], ["H", "4a", 0.3267, 0.3665, 0.054], ["H", "4a", 0.3496, 0.0225, 0.7887], ["H", "4a", 0.4063, 0.262, 0.9522], ["H", "4a", 0.4375, 0.112, 0.0852], ["Si", "4a", 0.2222, 0.2314, 0.2888], ["Si", "4a", 0.4738, 0.1974, 0.7893], ["O", "4a", 0.0345, 0.0597, 0.3691], ["O", "4a", 0.0439, 0.4772, 0.8938], ["O", "4a", 0.1499, 0.0151, 0.1834], ["O", "4a", 0.1623, 0.4801, 0.2268], ["O", "4a", 0.2459, 0.1555, 0.4454], ["O", "4a", 0.2678, 0.3591, 0.0575], ["O", "4a", 0.3308, 0.2315, 0.3107], ["O", "4a", 0.3644, 0.1945, 0.7764], ["O", "4a", 0.4368, 0.2813, 0.0546], ["O", "4a", 0.4414, 0.159, 0.6293]], "relaxed_in": "r²SCAN", "starting_structure": "a calculated one from the Materials Project"}, "ground_state": {"method": "r²SCAN", "program": "dft", "energy_above_hull_meV_per_atom": 0, "band_gap_eV": 5.46, "magnetic_order": "none"}, "notes_on_the_results": {"notes": ["Spin–orbit coupling doesn't change the gap in r²SCAN on this structure, and so is taken not to change HSE06's."], "on_the_method": {"known_error": "In our tests on 19 crystals other than halides to which it gave over 6 eV, HSE06 missed the measured gap, mostly an edge of absorption, by 0.65 eV on average, and was usually too narrow."}}, "run_times": {"this_property": ["HSE06 single point with band energies (42 atoms, 24 k-points, bands at 3 k-points): 68 s on 16 vCPUs (AMD EPYC).", "r²SCAN+SOC single point with band energies (42 atoms, 24 k-points, with a search for the band edges over many further k-points): 2.4 min on 16 vCPUs (AMD EPYC).", "Together these used 57 vCPU-minutes.", "Of these, the runs added for a study of the band edges with spin–orbit coupling (methods run: r²SCAN+SOC) used 39 vCPU-minutes.", "A calculation may also rest on runs that weren't added for it."]}}